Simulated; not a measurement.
{"material": "amorphous Ga₀.₉Si₀.₁O₁.₅₅ on SiGe", "family": "amorphous insulators on silicon, germanium and other cubic channels", "design": {"channel": "SiGe", "host": "Ga", "guest": "Si", "share": 0.1, "nitrogen": 0}, "what": "one cell of amorphous Ga₀.₉Si₀.₁O₁.₅₅", "formula": "Ga44O76Si5", "method": "Quenched from the melt with the learned potential PET-MAD, which also gave the vibrations, and relaxed with its cell in r²SCAN (our DFT code). The gap with vibrations is from one snapshot, so its difference from the gap at rest is noisy. A gap is at Γ. It passes over one filled level for every 20 anions, and up to as many empty ones that are spread over fewer than ten atoms. The optical permittivity is from r²SCAN in VASP.", "check_against_measurements": {"summary": "This method failed its check, against internal photoemission from one group on 12 channels and photoemission from seven groups on silicon. Between channels, a change in the insulator's conduction edge over the channel's valence edge was 0.68 eV off (root mean square), where 0.5 was allowed and predicting no change gives 0.70. A change of insulator was 0.69 eV off for electrons, against 0.64, and 0.87 for holes, against 0.92. Without silica, both were about twice as far off as predicting no change. Against internal photoemission, the conduction edges of insulators other than silica lay 0.5 eV too low on silicon, on average, and 0.5 eV too high on germanium. Barriers for holes were 0.7 eV too high on average, and Al₂O₃'s and HfO₂'s on silicon 0.9 to 2.3 eV too high. Nine of the alloy channels weren't compared, SiGe among them. The channel's gap, which the barrier for electrons subtracts, is unchecked, as are the density, the permittivity and the bonds.", "properties": {}}, "caveats": ["By our own rule, a cell is partly crystallised if its cations' strongest Bragg peak is over half a perfect crystal's. Glassy ones have 0.15 to 0.4 of it, and some lie between.", "The hybrid's gaps of these glasses can miss those of real films by about 2 eV either way. Silica's is 9.9 eV against a measured 8.9 (Afanas'ev and Stesmans, 2000)."], "quench_ps": 14.7, "partly_crystallised": false, "density_g_cm3": 4.766, "optical_permittivity_zz": 3.273, "gap_ev": {"r2scan": 2.772, "hse06": 3.919, "dielectric_dependent_pbe0": 5.218, "dielectric_dependent_pbe0_with_vibrations": 5.059}, "cations": {"Ga": {"anions_around": 4.523, "median_bond_angstrom": 1.886}, "Si": {"anions_around": 4.0, "median_bond_angstrom": 1.634}}, "largest_force_left_ev_angstrom": 0.023, "structure_from_learned_potential": {"lattice_angstrom": [[11.617, 0.0, 0.0], [0.0, 11.617, 0.0], [0.0, 0.0, 11.617]], "sites_fractional": [["O", 0.2371, 0.9239, 0.5612], ["O", 0.1678, 0.1775, 0.7165], ["O", 0.0591, 0.0176, 0.4582], ["O", 0.7242, 0.9719, 0.1877], ["Ga", 0.2749, 0.28, 0.6712], ["Si", 0.0988, 0.9371, 0.5601], ["Ga", 0.3989, 0.6504, 0.0342], ["Ga", 0.4193, 0.148, 0.2714], ["O", 0.3139, 0.3949, 0.0336], ["O", 0.1578, 0.5993, 0.6394], ["Ga", 0.3281, 0.8023, 0.8042], ["Ga", 0.3574, 0.0076, 0.6195], ["Si", 0.6366, 0.8578, 0.2023], ["O", 0.7085, 0.4655, 0.0659], ["O", 0.2274, 0.3634, 0.5426], ["O", 0.4967, 0.5601, 0.1357], ["O", 0.1261, 0.3964, 0.2079], ["Ga", 0.5154, 0.2078, 0.5456], ["Ga", 0.2269, 0.429, 0.9063], ["Ga", 0.853, 0.9769, 0.2852], ["O", 0.335, 0.7247, 0.6473], ["Ga", 0.6031, 0.35, 0.8219], ["Ga", 0.7284, 0.4049, 0.3812], ["Ga", 0.2624, 0.4639, 0.1676], ["O", 0.3634, 0.9187, 0.9787], ["Ga", 0.0951, 0.6427, 0.7811], ["Ga", 0.5854, 0.6703, 0.8175], ["Ga", 0.6533, 0.0704, 0.073], ["O", 0.6988, 0.4766, 0.833], ["O", 0.8813, 0.3908, 0.9332], ["O", 0.0998, 0.5188, 0.8774], ["O", 0.5168, 0.11, 0.0025], ["O", 0.0671, 0.7991, 0.532], ["Ga", 0.0156, 0.4268, 0.3244], ["O", 0.5718, 0.8633, 0.324], ["Si", 0.4137, 0.9163, 0.1082], ["O", 0.484, 0.343, 0.4681], ["O", 0.6756, 0.4831, 0.5124], ["Ga", 0.6781, 0.6462, 0.4747], ["Si", 0.7798, 0.4875, 0.9439], ["O", 0.7447, 0.0009, 0.4198], ["O", 0.9175, 0.8657, 0.8723], ["O", 0.1603, 0.7924, 0.8113], ["Ga", 0.6459, 0.6184, 0.086], ["Ga", 0.7571, 0.141, 0.4939], ["Ga", 0.8407, 0.2179, 0.944], ["Ga", 0.4957, 0.5186, 0.2871], ["O", 0.3994, 0.533, 0.5556], ["Ga", 0.8334, 0.2412, 0.2258], ["O", 0.0059, 0.7149, 0.0759], ["O", 0.6431, 0.1393, 0.5954], ["O", 0.0066, 0.3978, 0.6737], ["O", 0.5, 0.9447, 0.5682], ["O", 0.5563, 0.9075, 0.0955], ["O", 0.5203, 0.5542, 0.7334], ["O", 0.3348, 0.1693, 0.9026], ["O", 0.33, 0.6433, 0.8785], ["O", 0.9592, 0.9576, 0.1473], ["Ga", 0.6024, 0.3481, 0.121], ["O", 0.9123, 0.1237, 0.3027], ["Ga", 0.3597, 0.5668, 0.7181], ["Ga", 0.442, 0.6826, 0.5035], ["Ga", 0.3328, 0.3616, 0.4256], ["O", 0.5302, 0.3266, 0.6865], ["O", 0.3865, 0.7845, 0.1525], ["O", 0.5359, 0.3456, 0.9665], ["O", 0.2967, 0.2298, 0.3361], ["Ga", 0.5361, 0.4526, 0.5908], ["O", 0.9008, 0.1717, 0.56], ["O", 0.1252, 0.305, 0.9169], ["O", 0.6978, 0.7762, 0.7657], ["O", 0.6945, 0.7359, 0.1762], ["O", 0.7976, 0.0287, 0.7327], ["O", 0.3089, 0.7127, 0.4139], ["Ga", 0.21, 0.7242, 0.5414], ["O", 0.8662, 0.3969, 0.2796], ["O", 0.5783, 0.0145, 0.795], ["O", 0.0406, 0.9804, 0.686], ["Ga", 0.1616, 0.2419, 0.2528], ["Ga", 0.5807, 0.8644, 0.6847], ["O", 0.4867, 0.7979, 0.7923], ["O", 0.1608, 0.1394, 0.1422], ["Ga", 0.2706, 0.7294, 0.2525], ["O", 0.0609, 0.5255, 0.432], ["O", 0.5828, 0.7366, 0.5662], ["O", 0.3806, 0.0145, 0.1983], ["O", 0.7069, 0.2234, 0.8329], ["O", 0.3356, 0.9669, 0.7697], ["Ga", 0.0075, 0.3679, 0.8248], ["Ga", 0.9098, 0.768, 0.4651], ["O", 0.7961, 0.6251, 0.9696], ["Ga", 0.8512, 0.7988, 0.7342], ["Ga", 0.0302, 0.0805, 0.0842], ["Ga", 0.0647, 0.9162, 0.8393], ["Ga", 0.9961, 0.1549, 0.4361], ["O", 0.2648, 0.6155, 0.1334], ["O", 0.7557, 0.0601, 0.9503], ["O", 0.7416, 0.2494, 0.3801], ["Ga", 0.5844, 0.9769, 0.4308], ["Ga", 0.0162, 0.8153, 0.1931], ["O", 0.3037, 0.4153, 0.7649], ["O", 0.9456, 0.205, 0.8227], ["Ga", 0.921, 0.7207, 0.9506], ["O", 0.5524, 0.6724, 0.9703], ["O", 0.1467, 0.8123, 0.273], ["O", 0.9109, 0.8349, 0.3217], ["O", 0.8495, 0.8412, 0.5874], ["O", 0.3461, 0.4668, 0.3062], ["Ga", 0.099, 0.4629, 0.5704], ["Ga", 0.9314, 0.1071, 0.7016], ["O", 0.6186, 0.4218, 0.2678], ["O", 0.0674, 0.2781, 0.3792], ["O", 0.7024, 0.2201, 0.1305], ["Ga", 0.4329, 0.0315, 0.8849], ["O", 0.507, 0.1126, 0.398], ["O", 0.9188, 0.1993, 0.0821], ["Ga", 0.1771, 0.1621, 0.8718], ["Ga", 0.4152, 0.2509, 0.0134], ["Si", 0.7005, 0.0799, 0.8174], ["O", 0.9395, 0.6688, 0.7905], ["O", 0.4621, 0.2643, 0.1679], ["O", 0.0948, 0.0389, 0.934], ["O", 0.3737, 0.1653, 0.6065], ["O", 0.8247, 0.641, 0.4345], ["O", 0.5418, 0.6301, 0.3836]]}, "structure_after_r2scan": {"lattice_angstrom": [[11.962, -0.029, 0.047], [-0.029, 11.381, -0.306], [0.047, -0.306, 11.33]], "sites_fractional": [["O", 0.225, 0.9178, 0.5644], ["O", 0.1718, 0.1665, 0.7122], ["O", 0.0618, 0.0222, 0.4525], ["O", 0.727, 0.9701, 0.1868], ["Ga", 0.2627, 0.2808, 0.6633], ["Si", 0.0902, 0.9317, 0.5486], ["Ga", 0.4032, 0.6483, 0.0392], ["Ga", 0.4191, 0.1616, 0.2731], ["O", 0.3156, 0.3973, 0.0334], ["O", 0.1554, 0.6052, 0.636], ["Ga", 0.3287, 0.8078, 0.8187], ["Ga", 0.3461, 0.0105, 0.6169], ["Si", 0.6332, 0.8643, 0.2065], ["O", 0.7099, 0.4669, 0.0623], ["O", 0.2191, 0.3736, 0.5395], ["O", 0.4976, 0.5565, 0.1382], ["O", 0.1372, 0.4049, 0.2209], ["Ga", 0.5115, 0.2118, 0.5439], ["Ga", 0.2259, 0.4301, 0.9086], ["Ga", 0.8536, 0.9593, 0.2881], ["O", 0.337, 0.7257, 0.6561], ["Ga", 0.6116, 0.3466, 0.8212], ["Ga", 0.7476, 0.4399, 0.3764], ["Ga", 0.2709, 0.4679, 0.1758], ["O", 0.3647, 0.914, 0.9771], ["Ga", 0.0974, 0.6437, 0.786], ["Ga", 0.5851, 0.6813, 0.8201], ["Ga", 0.6514, 0.0655, 0.0707], ["O", 0.7077, 0.4723, 0.8263], ["O", 0.8842, 0.3927, 0.9341], ["O", 0.1032, 0.5182, 0.8776], ["O", 0.519, 0.1127, 0.0003], ["O", 0.0624, 0.7902, 0.522], ["Ga", 0.0105, 0.4308, 0.3155], ["O", 0.5673, 0.8743, 0.3289], ["Si", 0.4143, 0.9201, 0.1101], ["O", 0.4881, 0.3483, 0.4661], ["O", 0.6802, 0.4956, 0.529], ["Ga", 0.6907, 0.6568, 0.4923], ["Si", 0.7837, 0.4901, 0.9416], ["O", 0.7515, 0.9951, 0.421], ["O", 0.9135, 0.8612, 0.8609], ["O", 0.1601, 0.7957, 0.8133], ["Ga", 0.6411, 0.6157, 0.0892], ["Ga", 0.7576, 0.1506, 0.4831], ["Ga", 0.8428, 0.2179, 0.944], ["Ga", 0.504, 0.5197, 0.2932], ["O", 0.4014, 0.5313, 0.5571], ["Ga", 0.8307, 0.2386, 0.2281], ["O", 0.0215, 0.7143, 0.0613], ["O", 0.6338, 0.1208, 0.5704], ["O", 0.0084, 0.3923, 0.6705], ["O", 0.4817, 0.9421, 0.5654], ["O", 0.554, 0.9162, 0.0997], ["O", 0.5198, 0.5549, 0.74], ["O", 0.3323, 0.1687, 0.9101], ["O", 0.3308, 0.6463, 0.8843], ["O", 0.9608, 0.9478, 0.15], ["Ga", 0.6079, 0.348, 0.1223], ["O", 0.9044, 0.1181, 0.3041], ["Ga", 0.3638, 0.5671, 0.725], ["Ga", 0.4447, 0.6889, 0.5091], ["Ga", 0.3418, 0.3883, 0.441], ["O", 0.5432, 0.3226, 0.6812], ["O", 0.3923, 0.7892, 0.1582], ["O", 0.5396, 0.3477, 0.9653], ["O", 0.3005, 0.2463, 0.3428], ["Ga", 0.5447, 0.4579, 0.594], ["O", 0.8945, 0.1734, 0.5602], ["O", 0.1258, 0.3045, 0.9161], ["O", 0.6974, 0.7819, 0.7746], ["O", 0.6887, 0.7392, 0.1793], ["O", 0.7902, 0.0188, 0.7177], ["O", 0.3127, 0.7178, 0.4205], ["Ga", 0.2137, 0.7354, 0.5508], ["O", 0.8735, 0.398, 0.2577], ["O", 0.5775, 0.0194, 0.786], ["O", 0.0263, 0.9726, 0.6772], ["Ga", 0.1664, 0.2481, 0.2683], ["Ga", 0.5684, 0.8741, 0.6884], ["O", 0.4857, 0.8061, 0.8028], ["O", 0.1498, 0.1388, 0.1554], ["Ga", 0.2781, 0.7377, 0.2595], ["O", 0.0244, 0.5449, 0.4368], ["O", 0.5824, 0.7446, 0.5787], ["O", 0.373, 0.0267, 0.1942], ["O", 0.7129, 0.2187, 0.8335], ["O", 0.3345, 0.97, 0.7701], ["Ga", 0.0094, 0.3661, 0.8258], ["Ga", 0.9254, 0.6982, 0.4387], ["O", 0.7984, 0.6306, 0.9711], ["Ga", 0.8431, 0.768, 0.7277], ["Ga", 0.0258, 0.0774, 0.09], ["Ga", 0.0562, 0.9144, 0.8324], ["Ga", 0.9906, 0.1578, 0.4344], ["O", 0.2696, 0.6188, 0.1361], ["O", 0.752, 0.0484, 0.9458], ["O", 0.7548, 0.2732, 0.3858], ["Ga", 0.5863, 0.99, 0.4446], ["Ga", 0.0277, 0.8098, 0.1932], ["O", 0.3044, 0.4146, 0.7647], ["O", 0.9461, 0.1997, 0.8213], ["Ga", 0.9208, 0.7231, 0.9497], ["O", 0.5514, 0.6726, 0.975], ["O", 0.1538, 0.8182, 0.2754], ["O", 0.9188, 0.8098, 0.3204], ["O", 0.8293, 0.7377, 0.5675], ["O", 0.354, 0.4806, 0.3128], ["Ga", 0.0904, 0.4691, 0.5679], ["Ga", 0.9211, 0.0992, 0.6955], ["O", 0.6278, 0.428, 0.2703], ["O", 0.0582, 0.2888, 0.3866], ["O", 0.703, 0.2178, 0.129], ["Ga", 0.4315, 0.0339, 0.8861], ["O", 0.508, 0.1189, 0.3912], ["O", 0.9159, 0.1933, 0.0818], ["Ga", 0.1803, 0.1573, 0.8727], ["Ga", 0.418, 0.2601, 0.0137], ["Si", 0.702, 0.0721, 0.8142], ["O", 0.9428, 0.6545, 0.7878], ["O", 0.4654, 0.2764, 0.1707], ["O", 0.0933, 0.0378, 0.9348], ["O", 0.3693, 0.1702, 0.6005], ["O", 0.8007, 0.6017, 0.3817], ["O", 0.5482, 0.6358, 0.3943]]}, "run_times": ["r²SCAN and HSE06 on the channel's crystal in our DFT code (8 atoms): 40 s on 16 vCPUs (AMD EPYC).", "melt, quench and vibrations of the glass with PET-MAD, 6 runs (125 atoms): 2,671 to 3,158 s each on 4 vCPUs (AMD EPYC).", "r²SCAN relaxation of the glass in our DFT code, 6 runs (125 atoms): 157 to 601 s each on 16 vCPUs (AMD EPYC, Intel Xeon).", "levels of the glass in our DFT code, once with HSE06 and twice with dielectric-dependent PBE0, 6 runs (125 atoms): 372 to 672 s each on 16 vCPUs (AMD EPYC).", "melt and quench of the insulator on the channel with PET-MAD, 10 runs (247 atoms): 687 to 1,580 s each on 16 vCPUs (AMD EPYC, Intel Xeon).", "r²SCAN relaxation of the stack in our DFT code, 10 runs (247 atoms): 205 to 634 s each on 16 vCPUs (AMD EPYC, Intel Xeon)."]}